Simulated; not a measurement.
{"formula": "Nd4O4Se3", "space_group": "Amm2", "property": "second-order optical susceptibility", "method": {"name": "r²SCAN perturbation theory to third order, for the electrons at low frequency with the ions held", "program": "Our DFT code, with our own scripts for the figures over directions", "known_error": "In our tests on 17 crystals with gaps over 1.5 eV in r²SCAN, a main entry was typically 15% from the one measured with infrared light and at worst 3 times it, in NaNO₂, and small entries were far rougher."}, "notes": ["The response has local fields but no excitons, and keeps r²SCAN's own gap, which is about 2.3 eV on its k-mesh, though a mesh can miss the band edges.", "d is half of χ⁽²⁾, in Voigt's notation with x, y and z along a, b and c. Symmetry, and Kleinman's at low frequency, gives the entries that aren't listed, and all change sign in the inverted crystal.", "A powder's d is Kurtz and Perry's root mean square over orientations, which ignores phase matching. The largest d is a size, without its sign.", "Miller's ratio is the powder's d over the cube of the mean linear susceptibility.", "The tests that give the known error had no compound of Nd.", "The remaining notes are on the crystal's structure and ground state.", "Nd is calculated as trivalent, with its 4f electrons held in the core, so their moment and levels are left out. Its PAW file is pslibrary's, regenerated with an added f projector that was set by agreement with VASP.", "The gap in r²SCAN is typically 20 to 30% too narrow, by our tests."], "caution": "Some of these results are doubtful; see the notes after them.", "values": {"powder_d_pm_per_V": 27.3, "largest_d_with_pump_and_harmonic_polarised_alike_pm_per_V": 48.7, "light_polarised_for_that_d": "at θ = 54° from z and φ = 0° from x", "d_pm_per_V": {"d31": -41.8, "d33": -2.31, "d32": -0.06}, "refractive_indices_for_light_polarised": {"along a": 3.389, "along b": 2.342, "along c": 2.217}, "miller_ratio_pm_per_V": 0.109}, "structure": {"cell": {"a": 8.494, "b": 4.016, "c": 12.955}, "sites": [["Nd", "2a", 0, 0, 0], ["Nd", "2b", 0.5, 0, 0.017], ["Nd", "4c", 0.2367, 0, 0.6827], ["O", "2a", 0, 0, 0.5875], ["O", "2b", 0.5, 0, 0.6151], ["O", "4c", 0.244, 0, 0.087], ["Se", "2a", 0, 0, 0.3112], ["Se", "4c", 0.3541, 0, 0.3551]], "relaxed_in": "r²SCAN", "starting_structure": "a measured one from the Crystallography Open Database"}, "ground_state": {"method": "r²SCAN", "program": "our DFT code", "energy_above_hull_meV_per_atom": 0, "magnetic_order_without_4f_moments": "none"}, "notes_on_the_results": {"notes": ["The k-points, the basis and the real-space grids leave an error of up to about 24% of the largest entry of χ⁽²⁾. That is the program's own bound, whose part from the k-points was 2 to 25 times the true error in our tests."]}, "run_times": {"this_property": ["Our DFT code, r²SCAN DFPT Raman tensors and χ⁽²⁾ with their ground state (11 atoms, 108 k-points, 2,048-point non-uniform k-mesh for the field's response in a reduced basis): 65 min on 16 vCPUs (AMD EPYC)."]}}